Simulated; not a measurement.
{"title": "HF breaking the Ge–Ge chain bond of (*Ge)(*GeH)₂GeF, with H₂O as the proton's relay, on Ge(110), with one H on each top Ge atom", "sort": "cleavage of a chain bond", "process": "chemical etching, by neutral molecules or atoms in a vacuum, with no ions, light or solvent", "equation": "(*Ge)(*GeH)₂GeF + HF(g) + H₂O(g) → (*Ge)(*GeH)GeF₂ + *GeH₂ + H₂O(g)", "notation": "A star marks an atom that is bound to the rest of the solid, a dot a dangling bond, and (g) one molecule or atom in the gas.", "surface": "Ge(110), with one H on each top Ge atom. On the reacting Ge atom, F took the place of H.", "molecules": ["HF, hydrogen fluoride", "H₂O, water"], "series": [{"series": "A molecule breaks one of a surface atom's bonds (the etchant: HF; the surface: Ge(110), with one H on each top Ge atom; the site: 1; the bond: to *GeH (a chain bond); the atom's end groups: F; the atom's bonds to the solid: 3)", "what_changes": "the proton's relay", "here": "H₂O"}, {"series": "A molecule breaks one of a surface atom's bonds (the etchant: HF; the proton's relay: H₂O; the surface: Ge(110), with one H on each top Ge atom; the site: 1; the atom's end groups: F; the atom's bonds to the solid: 3; the kind of bond: one to the solid)", "what_changes": "the bond", "here": "to *GeH (a chain bond)"}, {"series": "A molecule breaks one of a surface atom's bonds (the etchant: HF; the proton's relay: H₂O; the surface: Ge(110), with one H on each top Ge atom; the site: 1; the bond: to *GeH (a chain bond); the atom's bonds to the solid: 3)", "what_changes": "the atom's end groups", "here": "F"}, {"series": "A molecule breaks one of a surface atom's bonds (the etchant: HF; the proton's relay: H₂O; the atom's end groups: F; the atom's bonds to the solid: 3; the kind of bond: one to the solid)", "what_changes": "the surface and its site, and where an atom has unlike bonds the one that breaks", "here": "Ge(110), with one H on each top Ge atom; site 1; (*Ge)(*GeH)₂GeF; bond to *GeH (a chain bond)"}, {"series": "A molecule breaks one of a surface atom's bonds (the etchant: HF; the proton's relay: H₂O; the surface: Ge(110), with one H on each top Ge atom; the site: 1; the atom's end groups at first: F; the kind of bond: one to the solid; the earlier steps' gas: HF)", "what_changes": "the number of earlier steps on that atom, and where an atom has unlike bonds the one that breaks", "here": "0, (*Ge)(*GeH)₂GeF, bond to *GeH (a chain bond)"}], "method": {"slab": "The slab was cut from the bulk crystal, with 5 atomic layers and an H-capped back. The lowest layer and its H are held. For this record DFT relaxed all but the 24 held atoms of the slab's 84 (Ge₆₀H₂₃F), in a periodic cell of 12.00 by 11.31 Å at 90° (1.36 nm²) that is 27.5 Å high. The cell's sides and the held atoms' places were set beforehand, with our DFT code, another plane-wave PAW code.", "dft": "Plane-wave PAW DFT in VASP 6.6.1, with a cutoff of 500 eV, a 2×2 mesh of k-points shifted from Γ by 0.5 and 0.5 of a step, Gaussian smearing of 0.01 eV and a dipole correction. Each gas is one molecule in a box, at the same cutoff. The PAW datasets are VASP's F_GW_new, Ge_GW, Ge_d, H_GW and O_GW_new, whose projectors are applied in real space on slabs. Of an element's two, the one with the d shell as valence is for its atoms in the bonds that the search named, those that leave, those bound to N, O or F before the step, and a gas's. Structures were converged on r²SCAN+rVV10's own forces, to 0.045 eV/Å unless a doubt says otherwise, by our optimiser, in which a learned potential only chooses the next point. Each energy is then a single point from a fresh start, with its total moment held at a whole number. Where a closed shell on a slab had orbitals that polarise easily, or a narrow gap, a start with opposed moments was tried too, and a triplet if that won, if the gap was narrow or, in r²SCAN+rVV10, if one atom had filled and empty levels close together. A molecule with a small gap was tried at other total moments. Other methods began from r²SCAN+rVV10's moments, and on a slab kept an open shell's total. The lowest state is given, and that search can miss a lower one. The values in HSE06-D3(BJ), rev-vdW-DF2 and RPBE are such single points on r²SCAN+rVV10's structures, and not those methods' own minima or saddles. RPBE has no dispersion term, so can put a state that dispersion binds, as it does a large adsorbed molecule, far too high. Short launches in RPBE start each run, seed its spins, and print the charges of r²SCAN+rVV10's orbitals, which they then hold still. Their energies and forces, of which VASP can warn, aren't used. HSE06's exact exchange is on VASP's coarser grid (PRECFOCK = Fast), which by an estimate puts about 1% of such cases off by 0.02 to 0.05 eV, or over 10% of a small value.", "search": "Paths were searched with the potential PET-MAD (PET-MAD-S 1.6, learned from r²SCAN without spin), with D3(BJ) added. From 2 choices of reacting atoms it relaxed 164 poses with the bonds half made, tried to climb from 14 of them to saddles, and drove the bonds from 16 other starts, and found 14 paths, repeats included. 3 of the lowest paths were then tried in DFT. The record gives one that runs downhill from the gas if there is one, and otherwise the lowest, preferring those without side reactions. Each saddle has a negative curvature in DFT, and was followed down on both sides. A lower path, or another reaction altogether, may exist. Any barrier between the gas and the path's start wasn't searched for in DFT. Beside those counts, a second search from 34 new starts, with another learned potential, offered DFT one further path. The lowest product was also sought by a second search, from new starts.", "clusters": "A value “on a cluster” is the slab's in HSE06-D3(BJ), plus the named method's less HSE06-D3(BJ)'s on H16F2Ge6O, which is cut from each structure around the reacting atoms, with H on its 10 cut bonds. A gas is its own cluster. Those runs are PySCF's, all-electron and scalar-relativistic (X2C), with density fitting and no counterpoise correction. The functionals are in x2c-TZVPPall with added diffuse functions, and the VV10 and rVV10 terms are evaluated on densities that were converged without them. Whatever the cluster leaves out, such as most of a molecule's binding by dispersion, stays the hybrid's. As a test of the cut, the change from r²SCAN+rVV10 to HSE06-D3(BJ) in the barrier differs by 0.03 eV between cluster and slab, or 1% of that value. In six steps of deposition, ωB97M-V's values on a cluster lay a mean 0.07 eV (6%) from its values on the whole slab in our DFT code, mostly binding more, and 0.19 eV (25%) for one adsorption.", "zero_point_terms": "They are harmonic, from the vibrations of 15 atoms at and around the reacting bonds, with all the others held. DFT's are from central differences of 0.03 Å, which soften the turning of an X–H, so that a free H₂'s or HF's reads up to about 200i cm⁻¹. "}, "known_errors": ["Where 17 saddles from the same search were set against experiments, mostly for small molecules on silicon and metals, r²SCAN+rVV10's energy from the gas was off by 0.38 eV on average (70% of their mean size), and too low in 16. Against seven measured activation energies of eliminations from silanes, halodisilanes and germanes in the gas, r²SCAN+rVV10 with zero-point terms was off by 0.18 eV on average (8%), and missed our mark on the changes between like reactions (0.28 eV off, or about 100% of their mean size). On those molecules ωB97M-V (7%) and CCSD(T) (5%) met our marks. The highest step of one atom's removal didn't predict the measured activation energies of eight whole etches of Si and SiO₂, and missed our mark. Three of those, all by halogens or their atoms, had a stage for which no path to a stable product was found, and the other five were off by 0.8 eV on average (about 80%). These checks, and any counts of repeated searches, are from calculations in our DFT code, another code. The quickest 26 of 28 steps that were searched afresh in both codes had the same sort of outcome, though in one a search found only a part of the path. Their r²SCAN+rVV10 barriers and other energies differed by a mean 0.018 eV (under 2%), and by at most 0.05 eV but for two reaction energies (0.13 and 0.28 eV), whose searches probably found different products. The other 2 weren't compared.", "In a random 44 steps with a whole barrier, a harder search from another seed moved that by a mean 0.04 eV (3%), and lowered no highest saddle by over 0.05 eV, but in two it found only a barrier 0.3 or 0.5 eV (5 or 48%) higher. Of eight with a partial or stray path, it lowered one by 1.05 eV (75% of those barriers' mean). Of 11 with no barrier, it gave a saddle in one. ", "Energies are electronic ones, extrapolated to no smearing, with no zero-point, thermal or entropy terms and no spin–orbit coupling. They hold for this slab and coverage, and the slab's size wasn't varied for this case."], "reacting_bonds": {"mechanism_searched": "The reacting Ge atom gains F, and the Ge atom from which it parts gains H. The proton goes by way of H₂O, which takes it and gives up one of its own.", "site_and_mechanism": "by a relay", "bonds_to_form": ["Ge49–F85", "O87–H86", "Ge55–H88"], "bonds_to_break": ["F85–H86", "O87–H88", "Ge49–Ge55"]}, "outcome": "One saddle was found on the path.", "values": [{"quantity": "barrier", "definition": "The energy of the saddle less that of the adsorbed complex. The path itself starts 0.05 eV above the latter, and no barrier between those two was calculated.", "eV": {"r²SCAN+rVV10": 2.2, "HSE06-D3(BJ)": 2.55, "rev-vdW-DF2": 2.14, "RPBE": 2.55, "ωB97M-V on a cluster": 2.65}, "agreement": "The slab's 3 methods with dispersion span 0.41 eV, or 19% of r²SCAN+rVV10's value.", "zero_point_term_to_add_eV": {"r²SCAN+rVV10": -0.13}}, {"quantity": "saddle's energy from the gas", "definition": "The energy of the saddle less that of the reactants apart. It's negative where the saddle lies below the gas's level.", "eV": {"r²SCAN+rVV10": 1.24, "HSE06-D3(BJ)": 1.66, "rev-vdW-DF2": 1.23, "RPBE": 2.05, "ωB97M-V on a cluster": 1.77}, "agreement": "The slab's 3 methods with dispersion agree on the sign, and span 0.43 eV, or 35% of r²SCAN+rVV10's value. RPBE, without dispersion, has the same sign as r²SCAN+rVV10.", "zero_point_term_to_add_eV": {"r²SCAN+rVV10": 0.05}}, {"quantity": "reverse barrier", "definition": "The energy of the saddle less that of the path's end.", "eV": {"r²SCAN+rVV10": 1.18, "HSE06-D3(BJ)": 1.36, "rev-vdW-DF2": 0.98, "RPBE": 1.07, "ωB97M-V on a cluster": 1.57}, "agreement": "The slab's 3 methods with dispersion span 0.38 eV, or 32% of r²SCAN+rVV10's value.", "zero_point_term_to_add_eV": {"r²SCAN+rVV10": -0.02}}, {"quantity": "adsorption energy", "definition": "The energy of the adsorbed complex less that of the reactants apart. It's negative where the gas binds, before it reacts. Only places near the reacting sites were searched.", "eV": {"r²SCAN+rVV10": -0.97, "HSE06-D3(BJ)": -0.89, "rev-vdW-DF2": -0.91, "RPBE": -0.5, "ωB97M-V on a cluster": -0.88}, "agreement": "The slab's 3 methods with dispersion agree on the sign, and span 0.08 eV, or 8% of r²SCAN+rVV10's value. RPBE, without dispersion, has the same sign as r²SCAN+rVV10.", "zero_point_term_to_add_eV": {"r²SCAN+rVV10": 0.17}}, {"quantity": "reaction energy", "definition": "The energy of the products apart less that of the reactants apart. It's negative where the step releases energy. The surface after was relaxed from this path's end, and may not be in its lowest form.", "eV": {"r²SCAN+rVV10": 0.39, "HSE06-D3(BJ)": 0.59, "rev-vdW-DF2": 0.53, "RPBE": 1.02, "ωB97M-V on a cluster": 0.48}, "agreement": "The slab's 3 methods with dispersion agree on the sign, and span 0.20 eV, or 51% of r²SCAN+rVV10's value. RPBE, without dispersion, has the same sign as r²SCAN+rVV10.", "zero_point_term_to_add_eV": {"r²SCAN+rVV10": 0.01}}, {"quantity": "reaction energy before anything leaves", "definition": "The energy of the path's end less that of the reactants apart.", "eV": {"r²SCAN+rVV10": 0.06, "HSE06-D3(BJ)": 0.3, "rev-vdW-DF2": 0.24, "RPBE": 0.98, "ωB97M-V on a cluster": 0.2}, "agreement": "The slab's 3 methods with dispersion agree on the sign, and span 0.24 eV. RPBE, without dispersion, has the same sign as r²SCAN+rVV10.", "zero_point_term_to_add_eV": {"r²SCAN+rVV10": 0.07}}, {"quantity": "desorption energy of what leaves", "definition": "The energy of the products apart less that of the path's end. It includes the surface's relaxation afterwards, and no barrier to it was searched for.", "eV": {"r²SCAN+rVV10": 0.33, "HSE06-D3(BJ)": 0.29, "rev-vdW-DF2": 0.29, "RPBE": 0.04, "ωB97M-V on a cluster": 0.28}, "agreement": "The slab's 3 methods with dispersion agree on the sign, and span 0.04 eV, or 12% of r²SCAN+rVV10's value. RPBE, without dispersion, has the same sign as r²SCAN+rVV10.", "zero_point_term_to_add_eV": {"r²SCAN+rVV10": -0.06}}], "rate_constants": {"about": "log₁₀ of rates in s⁻¹ over one saddle at one site, by harmonic transition-state theory. Each takes its method's energies, and r²SCAN+rVV10's quantum vibrations of the atoms that the zero-point terms cover, with those under 50 cm⁻¹ raised to that. The spread is that of the methods with dispersion. It isn't the whole error, since tunnelling, other paths, anharmonic motion and the other atoms' entropy are left out. None is given where a barrier is too low for the theory, or from a molecule that the method binds by under 3kT. They haven't been checked against measurements, and aren't rates of growth or etching.", "tables": [{"of": "From the adsorbed complex over the saddle. The molecule can desorb instead, so this doesn't rank gases by how readily they react.", "rates": [{"celsius": 25, "log10_per_second": {"r²SCAN+rVV10": -23.3, "HSE06-D3(BJ)": -29.2, "rev-vdW-DF2": -22.2, "RPBE": -29.2, "ωB97M-V on a cluster": -30.8}, "spread_in_decades": 8.6}, {"celsius": 250, "log10_per_second": {"r²SCAN+rVV10": -8.3, "HSE06-D3(BJ)": -11.6, "rev-vdW-DF2": -7.7, "RPBE": -11.6, "ωB97M-V on a cluster": -12.6}, "spread_in_decades": 4.9}, {"celsius": 600, "log10_per_second": {"r²SCAN+rVV10": -0.3, "HSE06-D3(BJ)": -2.3, "rev-vdW-DF2": 0.1, "RPBE": -2.3, "ωB97M-V on a cluster": -2.8}, "spread_in_decades": 2.9}]}, {"of": "Backwards from the path's end over the saddle. The molecule can desorb instead, so this doesn't rank gases by how readily they react.", "rates": [{"celsius": 25, "log10_per_second": {"r²SCAN+rVV10": -8.1, "HSE06-D3(BJ)": -11.1, "rev-vdW-DF2": -4.8, "RPBE": null, "ωB97M-V on a cluster": -14.7}, "spread_in_decades": 9.9}, {"celsius": 250, "log10_per_second": {"r²SCAN+rVV10": 0.1, "HSE06-D3(BJ)": -1.6, "rev-vdW-DF2": 2.0, "RPBE": null, "ωB97M-V on a cluster": -3.7}, "spread_in_decades": 5.7}, {"celsius": 600, "log10_per_second": {"r²SCAN+rVV10": 4.4, "HSE06-D3(BJ)": null, "rev-vdW-DF2": null, "RPBE": null, "ωB97M-V on a cluster": null}}]}]}, "notes": ["A separate search over sites and conformers found no product of this equation alone that lies more than 0.05 eV below this path's."], "states": {"about": "All of these are r²SCAN+rVV10's, unless a key names another method. An atom's number is its place in the cell, and a bonded neighbour is any atom within about 1.3 times the sum of the covalent radii, which at a saddle can be a mere contact. Energies count from the surface before the step, with any arriving gas far away. An imaginary wavenumber is from DFT's curvature along a direction that the optimiser's model gave, so its size is roughly a lower limit. Stiff vibrations are the harmonic ones above 1300 cm⁻¹, of the atoms around the reacting bonds alone. A slab's gap and edges are those of the whole thin slab at its k-points, surface states and underside included, so they aren't the material's own. Those points omit Γ, so they can overstate even the slab's gap, and serve only to compare states. Where a molecule has no bound empty level, its LUMO is a state of its box. The dipole is the whole cell's, and is positive where its positive end is on top. Bader's charges are left out where their basins were doubtful, and on a slab with covalent bonds between like atoms, where their signs can mislead. Hirshfeld's are on another scale, and are usually several times smaller. ", "in_order": [{"state": "the surface before the step", "is": "a minimum", "lengths_Å": {"Ge49–Ge55": 2.44}, "stiff_vibrations_per_cm": [2047, 2050, 2074], "bonded_neighbours_Å": {"Ge49": "F84 1.78, Ge57 2.44, Ge55 2.44, Ge45 2.44", "Ge55": "H78 1.54, Ge53 2.43, Ge49 2.44, Ge38 2.44"}, "hirshfeld_charges_e": {"Ge49": 0.18, "Ge55": 0.06}, "gap_eV": {"r²SCAN+rVV10": 2.13, "HSE06-D3(BJ)": 2.48}, "band_edges_from_the_vacuum_eV": {"r²SCAN+rVV10": {"highest_filled": -5.18, "lowest_empty": -3.05}, "HSE06-D3(BJ)": {"highest_filled": -5.36, "lowest_empty": -2.88}}, "dipole_e_Å": -0.17}, {"state": "the first arriving gas", "is": "a molecule of HF", "lengths_Å": {"F85–H86": 0.92}, "stiff_vibrations_per_cm": [4055], "bonded_neighbours_Å": {"F85": "H86 0.92", "H86": "F85 0.92"}, "hirshfeld_charges_e": {"F85": -0.22, "H86": 0.22}, "homo_lumo_gap_eV": {"r²SCAN+rVV10": 9.72, "HSE06-D3(BJ)": 10.73}}, {"state": "the second arriving gas", "is": "a molecule of H₂O", "lengths_Å": {"O87–H88": 0.96}, "stiff_vibrations_per_cm": [1629, 3778, 3882], "bonded_neighbours_Å": {"O87": "H88 0.96, H89 0.96", "H88": "O87 0.96"}, "hirshfeld_charges_e": {"O87": -0.31, "H88": 0.15}, "homo_lumo_gap_eV": {"r²SCAN+rVV10": 7.19, "HSE06-D3(BJ)": 7.95}}, {"state": "the adsorbed complex", "is": "a minimum off the path, the lowest that was found with the gas whole, which may lie at another site", "energy_eV": -0.97, "lengths_Å": {"O87–H86": 1.58, "F85–H86": 0.96, "O87–H88": 0.98, "H88–F84": 1.73, "F85–Ge53": 3.23}, "stiff_vibrations_per_cm": [1647, 2047, 2078, 2107, 3199, 3520, 3835], "bonded_neighbours_Å": {"Ge53": "H76 1.54, Ge59 2.43, Ge55 2.43, Ge43 2.44", "F84": "Ge49 1.82", "F85": "H86 0.96", "H86": "F85 0.96", "O87": "H89 0.96, H88 0.98", "H88": "O87 0.98"}, "hirshfeld_charges_e": {"Ge53": 0.07, "F84": -0.22, "F85": -0.25, "H86": 0.11, "O87": -0.22, "H88": 0.12}, "gap_eV": {"r²SCAN+rVV10": 2.1, "HSE06-D3(BJ)": 2.45}, "dipole_e_Å": -0.1}, {"state": "the path's start", "is": "a minimum", "energy_eV": -0.91, "lengths_Å": {"Ge49–F85": 3.26, "O87–H86": 1.59, "Ge55–H88": 3.53, "F85–H86": 0.96, "O87–H88": 0.96, "Ge49–Ge55": 2.44}}, {"state": "the saddle", "is": "a saddle", "energy_eV": 1.24, "lengths_Å": {"Ge49–F85": 1.9, "O87–H86": 0.99, "Ge55–H88": 1.74, "F85–H86": 1.64, "O87–H88": 1.53, "Ge49–Ge55": 2.74}, "angles_deg": {"H86–F85–Ge49": 98, "Ge55–Ge49–F85": 86, "F85–H86–O87": 142, "H88–O87–H86": 87, "O87–H88–Ge55": 144, "Ge49–Ge55–H88": 48}, "imaginary_wavenumber_per_cm": 731, "stiff_vibrations_per_cm": [1621, 2057, 2072, 2097, 3296, 3697], "bonded_neighbours_Å": {"Ge49": "F84 1.81, F85 1.90, Ge57 2.42, Ge45 2.58, Ge55 2.74", "Ge55": "H78 1.54, H88 1.74, Ge53 2.43, Ge38 2.49, Ge49 2.74", "F85": "Ge49 1.90", "H86": "O87 0.99", "O87": "H89 0.97, H86 0.99", "H88": "Ge55 1.74"}, "hirshfeld_charges_e": {"Ge49": 0.27, "Ge55": 0.08, "F85": -0.26, "H86": 0.13, "O87": -0.19, "H88": 0.01}, "gap_eV": {"r²SCAN+rVV10": 1.82, "HSE06-D3(BJ)": 2.17}, "dipole_e_Å": -0.23}, {"state": "the path's end", "is": "a minimum", "energy_eV": 0.06, "lengths_Å": {"Ge49–F85": 1.78, "O87–H86": 0.97, "Ge55–H88": 1.55, "F85–H86": 1.99, "O87–H88": 5.22, "Ge49–Ge55": 3.32}, "stiff_vibrations_per_cm": [1655, 2019, 2063, 2097, 2105, 3723, 3825], "bonded_neighbours_Å": {"Ge49": "F85 1.78, F84 1.79, H88 1.95, Ge57 2.44, Ge45 2.46", "Ge55": "H78 1.53, H88 1.55, Ge38 2.40, Ge53 2.41", "F85": "Ge49 1.78", "H86": "O87 0.97", "O87": "H89 0.96, H86 0.97", "H88": "Ge55 1.55, Ge49 1.95"}, "hirshfeld_charges_e": {"Ge49": 0.32, "Ge55": 0.12, "F85": -0.21, "H86": 0.11, "O87": -0.31, "H88": -0.09}, "gap_eV": {"r²SCAN+rVV10": 2.04, "HSE06-D3(BJ)": 2.4}, "dipole_e_Å": -0.48, "other_bonds_since_the_reactants": "Ge49–H88 formed"}, {"state": "the surface after the step", "is": "a minimum", "lengths_Å": {"Ge49–F85": 1.76, "Ge55–H88": 1.55, "Ge49–Ge55": 3.33}, "stiff_vibrations_per_cm": [2031, 2061, 2098, 2104], "bonded_neighbours_Å": {"Ge49": "F85 1.76, F84 1.78, Ge57 2.44, Ge45 2.46", "Ge55": "H78 1.53, H88 1.55, Ge38 2.40, Ge53 2.41", "F85": "Ge49 1.76", "H88": "Ge55 1.55"}, "hirshfeld_charges_e": {"Ge49": 0.32, "Ge55": 0.12, "F85": -0.23, "H88": -0.09}, "gap_eV": {"r²SCAN+rVV10": 2.05, "HSE06-D3(BJ)": 2.41}, "band_edges_from_the_vacuum_eV": {"r²SCAN+rVV10": {"highest_filled": -5.28, "lowest_empty": -3.23}, "HSE06-D3(BJ)": {"highest_filled": -5.45, "lowest_empty": -3.04}}, "dipole_e_Å": -0.25}, {"state": "the leaving gas", "is": "a molecule of H₂O", "lengths_Å": {"O87–H86": 0.96}, "stiff_vibrations_per_cm": [1632, 3779, 3883], "bonded_neighbours_Å": {"H86": "O87 0.96", "O87": "H86 0.96, H89 0.96"}, "hirshfeld_charges_e": {"H86": 0.15, "O87": -0.31}, "homo_lumo_gap_eV": {"r²SCAN+rVV10": 7.19, "HSE06-D3(BJ)": 7.95}}]}, "structures": {"about": "Positions in Å of the reacting groups and the atoms that hold them, with the vacuum along +z. The minima and saddles are r²SCAN+rVV10's. The slab is periodic in its plane, so two bonded atoms may be printed a cell apart.", "the path's start": "Ge38 4.00 4.24 13.23; Ge45 6.00 -0.01 13.19; Ge49 6.01 1.49 15.12; Ge53 1.99 1.42 15.21; Ge55 3.97 2.83 15.23; Ge57 8.03 2.83 15.26; H78 3.97 3.74 16.47; F84 5.98 0.25 16.43; F85 5.96 2.90 18.05; H86 5.34 2.22 18.32; O87 4.43 0.94 18.50; H88 3.51 1.02 18.22; H89 4.87 0.42 17.80", "the saddle": "Ge38 4.05 4.19 13.24; Ge45 5.98 0.11 13.34; Ge49 6.23 1.50 15.51; Ge53 1.85 1.40 15.16; Ge55 3.83 2.81 15.30; Ge57 8.14 2.96 15.20; H78 3.72 3.78 16.49; F84 6.43 -0.14 16.25; F85 6.26 2.10 17.31; H86 5.02 1.19 17.88; O87 4.18 0.74 17.60; H88 4.34 1.45 16.25; H89 4.47 -0.16 17.39", "the path's end": "Ge38 3.91 4.39 13.12; Ge45 6.04 -0.12 13.26; Ge49 6.49 1.05 15.38; Ge53 2.04 1.44 15.19; Ge55 3.84 3.04 15.10; Ge57 8.11 2.88 15.28; H78 4.06 3.80 16.41; F84 7.57 -0.10 16.22; F85 5.27 0.92 16.67; H86 5.53 -0.68 17.83; O87 5.84 -1.52 18.19; H88 5.19 2.36 14.76; H89 6.78 -1.50 17.98"}, "run_times": ["search for the step's paths with the learned potential PET-MAD and D3(BJ) (89 atoms): 1,982 s on 16 vCPUs (Intel Xeon).", "starts for a second search with the learned potential PET-MAD and D3(BJ) (89 atoms): 257 s on 8 vCPUs (AMD EPYC).", "searches for saddles and their ends with a learned potential, and not DFT (89 atoms): 109 s on one shared H100.", "single points on a second search's paths with the learned potential PET-MAD and D3(BJ) (89 atoms): 46 s on 4 vCPUs (AMD EPYC).", "search for the lowest product with the learned potential PET-MAD and D3(BJ), 2 runs (86 to 89 atoms): 179 to 254 s each on 16 vCPUs (AMD EPYC, Intel Xeon).", "first guesses at the step's saddles with the learned potential PET-MAD and D3(BJ) (86 atoms): 375 s on 16 vCPUs (AMD EPYC).", "relaxations with a learned potential, and not DFT (86 atoms): 48 s on one shared H100.", "checks of the proposed structures with the learned potential PET-MAD and D3(BJ) (86 atoms): 34 s on 8 vCPUs (Intel Xeon).", "single points of a molecule or a capped cluster in HSE06-D3(BJ), ωB97M-V, r²SCAN+rVV10, in a triple-zeta basis, in PySCF, 5 runs (20 to 25 atoms): 228 to 321 s each on 16 vCPUs (AMD EPYC, Intel Xeon).", "single points of a molecule or a capped cluster in HSE06-D3(BJ), ωB97M-V, r²SCAN+rVV10, in a triple-zeta basis, in PySCF, 3 runs (2 to 3 atoms): 9 to 12 s each on 8 vCPUs (AMD EPYC, Intel Xeon)."]}